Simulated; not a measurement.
{"formula": "Be2SnGeAs4", "space_group": "I-4", "property": "lattice thermal conductivity", "of": {"temperature_K": 300}, "method": {"name": "the phonons' Boltzmann equation with three-phonon, four-phonon and isotope scattering, and wave-like tunnelling between branches, on forces from r²SCAN", "program": "The DFT code, phono3py 4.13 and FourPhonon 1.3, with our own scripts for the force constants", "known_error": "In our test of r²SCAN near 300 K on 44 crystals that are bonded in three dimensions, it lay typically 13% above single crystals' measured values and 50% above polycrystals', and one in ten was off by a factor of 2."}, "notes": ["Sn and Ge are ordered here on sites with like surroundings, over which a real sample may mix them at random. The conductivity is the ordered model's. Scattering by disorder is left out, so the disordered alloy's may be several times lower, above all where it mixes unlike masses.", "The conductivity is a mean over directions, for the perfect lattice as it is at 0 K, whether or not that survives to this temperature.", "The force constants were fitted to the forces in 178 randomly displaced supercells, with Born charges found by perturbation theory with r²SCAN.", "The strongest bonds set the cubic forces' share, which says little of a loosely held atom.", "The carriers' medians are weighted by the heat that each mode carries, and that of the free path needn't be the product of the other two. These medians follow whichever modes still carry the heat, so more scattering can raise them.", "Branches are counted from the lowest at each wavevector.", "The phonons' mesh has 1,210 wavevectors, and a listed mode's share of the heat is that of all its equivalent wavevectors together. The modes nearest Γ also stand for the longer waves that the mesh misses, so their shares, and those of the lowest frequencies, depend on the mesh.", "The grains' walls are taken to scatter every phonon. The values by axis within one grain have the bulk crystal's tunnelling.", "Wavevectors q are in the reciprocal axes of the conventional cell.", "The values leave out spin–orbit coupling.", "The remaining notes are on the crystal's structure and ground state.", "With spin–orbit coupling a gap in r²SCAN is usually too narrow, so it needn't be nearer the real one than the gap without."], "values": {"conductivity_W_per_m_K": 30, "conductivity_by_axis_W_per_m_K": {"a": 32, "b": 32, "c": 27}, "isotopically_pure_conductivity_W_per_m_K": 32, "conductivity_in_100_nm_grains_W_per_m_K": 9.7, "conductivity_by_axis_within_one_100_nm_grain_W_per_m_K": {"a": 10, "b": 10, "c": 8.3}, "frequency_below_which_heat_is_carried_in_100_nm_grains_cm-1": {"50%": 80, "90%": 170}, "percent_of_heat_by_the_lowest_three_branches_in_100_nm_grains": 55, "lattice_thermal_diffusivity_mm2_per_s": 18, "isochoric_heat_capacity_MJ_per_m3_K": 1.71, "heat_carriers": {"median_free_path_nm": 290, "median_speed_km_per_s": 2.6, "median_lifetime_ps": 92, "percent_of_heat_capacity_that_carries_half_the_heat": 0.92}, "frequency_below_which_heat_is_carried_cm-1": {"50%": 52, "90%": 124}, "percent_of_heat_by_frequency_cm-1": {"0 to 20": 6, "20 to 40": 30, "40 to 60": 26, "60 to 80": 17, "80 to 100": 7, "100 to 120": 4, "120 to 140": 3, "140 to 160": 3, "over 160": 5}, "percent_of_heat_by_branch": {"1": 34, "2": 22, "3": 25, "4": 3, "5": 3, "6": 2, "7 to 24": 11}, "modes_that_carry_the_most_heat": [{"branch": 3, "at": "q = (1/11, 0, 0)", "equivalent_wavevectors": 4, "frequency_cm-1": 27, "speed_km_per_s": 4.8, "lifetime_ps": 600, "percent_of_heat": 6.8}, {"branch": 1, "at": "q = (1/11, 0, 1/5)", "equivalent_wavevectors": 8, "frequency_cm-1": 22, "speed_km_per_s": 2.6, "lifetime_ps": 1100, "percent_of_heat": 6.2}, {"branch": 1, "at": "q = (1/11, 1/11, 0)", "equivalent_wavevectors": 4, "frequency_cm-1": 20, "speed_km_per_s": 2.6, "lifetime_ps": 1400, "percent_of_heat": 3.9}, {"branch": 2, "at": "q = (1/11, 0, 0)", "equivalent_wavevectors": 4, "frequency_cm-1": 19, "speed_km_per_s": 3.4, "lifetime_ps": 590, "percent_of_heat": 3.2}, {"branch": 3, "at": "q = (0, 0, 1/5)", "equivalent_wavevectors": 2, "frequency_cm-1": 29, "speed_km_per_s": 4.8, "lifetime_ps": 480, "percent_of_heat": 3.0}, {"branch": 1, "at": "q = (1/11, 0, 0)", "equivalent_wavevectors": 4, "frequency_cm-1": 19, "speed_km_per_s": 3.3, "lifetime_ps": 510, "percent_of_heat": 2.7}, {"branch": 3, "at": "q = (1/11, 1/11, 0)", "equivalent_wavevectors": 4, "frequency_cm-1": 41, "speed_km_per_s": 5.0, "lifetime_ps": 180, "percent_of_heat": 1.9}, {"branch": 3, "at": "q = (1/11, 1/11, 1/5)", "equivalent_wavevectors": 8, "frequency_cm-1": 53, "speed_km_per_s": 5.1, "lifetime_ps": 91, "percent_of_heat": 1.8}], "heat_capacity_weighted_anharmonic_linewidth_percent_of_frequency": 0.31, "cubic_forces_at_classical_thermal_displacements_percent_of_harmonic": 15, "four_phonon_percent_of_heat_carrying_phonons_scattering": 6, "tunnelling_percent_of_conductivity": 0}, "structure": {"cell": {"a": 5.509, "c": 11.079}, "sites": [["Be", "2a", 0, 0, 0], ["Be", "2c", 0, 0.5, 0.25], ["Sn", "2b", 0, 0, 0.5], ["Ge", "2d", 0, 0.5, 0.75], ["As", "8g", 0.21, 0.2363, 0.1298]], "relaxed_in": "r²SCAN", "starting_structure": "a calculated one from the Open Quantum Materials Database"}, "ground_state": {"method": "r²SCAN", "program": "dft", "energy_above_hull_meV_per_atom": 11, "magnetic_order": "none"}, "notes_on_the_results": {"notes": ["The conductivity would be 7% higher without four-phonon scattering, and 1% lower in the relaxation-time approximation.", "Our own correction for the longest sound waves, which phono3py's mesh samples poorly, gives 14% of the conductivity.", "By the fitted force constants, the lowest optical mode at Γ is 92 cm⁻¹, moving the atoms mostly perpendicular to c, with 49% of its kinetic energy on As, 31% on Sn and 18% on Ge; and the lowest mode of the waves that double the cell, at q = (1/2, 1/2, 0), is 66 cm⁻¹, with 46% of its kinetic energy on Sn and 46% on As.", "A separate calculation of its harmonic spectrum, by frozen waves, found no imaginary mode at its own wavevectors.", "The remaining notes are on the crystal's structure and ground state.", "At its size, the gap in r²SCAN is typically 20 to 40% too narrow, by our tests, and can be under half the real one."]}, "run_times": {"this_property": ["Drawing of randomly displaced supercells: 2 s on 4 vCPUs (AMD EPYC).", "r²SCAN single point, 72 runs: from 8 s to 26 s (both of those: 40 atoms, 9 k-points) on 16 vCPUs, summing to 14 min.", "r²SCAN single point, 110 runs: from 12 s (24 atoms, 12 k-points) to 35 s (40 atoms, 2×2×2 k-mesh) on 4 vCPUs (AMD EPYC), summing to 43 min.", "r²SCAN DFPT permittivity and Born charges with their ground state (8 atoms, 128 k-points, 432-point k-mesh for the density and further k-points of its own for the field's response): 51 s on 16 vCPUs (AMD EPYC).", "phono3py and FourPhonon, phonon Boltzmann transport with three-phonon scattering and randomly sampled four-phonon processes, after a fit of force constants to given forces (8 atoms, 1,210 three-phonon q-points): 4.0 min on 16 vCPUs (AMD EPYC).", "Together these used 8.0 vCPU-hours."]}}